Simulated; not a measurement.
{"formula": "Ta3NiB7", "space_group": "Cmcm", "property": "Bader charges", "method": {"name": "r²SCAN, with Bader's analysis of the density", "program": "our DFT code", "known_error": "In our tests on over 100 crystals, our DFT code's and VASP's mean charges of an element differed by 0.01 e in the median, and by about 0.3 e at most, in perchlorates, where our DFT code's match a calculation with all the electrons."}, "notes": ["Sites are numbered by element in the order of the structure's list, and are given only where an element's atoms differ by 0.05 e or more.", "A Bader charge is not an oxidation state: in a salt it's usually smaller, and in an alloy it also counts how the atoms share the space.", "Our own script averages the atoms' charges, and gives any maximum of the density on a bond between two like atoms of a non-metal or metalloid to those atoms.", "Electrons between the atoms, as in an electride, count as an atom's unless the density has a maximum there.", "The values leave out spin–orbit coupling."], "values": {"mean_charges_e": {"Ta": 1.58, "Ni": 0.19, "B": -0.7}, "charges_of_unlike_sites_e": {"Ta1": 1.5, "Ta2": 1.62, "B1": -0.99, "B2": -0.79, "B3": -0.6, "B4": -0.58}, "mean_basin_volumes_Å3": {"Ta": 11.7, "Ni": 8.7, "B": 7.9}}, "structure": {"cell": {"a": 3.189, "b": 14.317, "c": 8.7}, "sites": [["Ta", "4c", 0, 0.2482, 0.25], ["Ta", "8f", 0, 0.1077, 0.5543], ["Ni", "4c", 0, 0.0492, 0.25], ["B", "4c", 0, 0.4282, 0.25], ["B", "8f", 0, 0.2723, 0.5327], ["B", "8f", 0, 0.367, 0.6506], ["B", "8f", 0, 0.4856, 0.5935]], "relaxed_in": "r²SCAN", "starting_structure": "a calculated one from the Alexandria database"}, "ground_state": {"method": "r²SCAN", "program": "our DFT code", "energy_above_hull_meV_per_atom": 132, "magnetic_order": "none"}, "run_times": {"this_property": ["Our DFT code, r²SCAN single point with Bader charges (22 atoms, 540 k-points): 20 s on 16 vCPUs (AMD EPYC)."]}}